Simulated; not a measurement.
{"formula": "Li4RhH6", "space_group": "R-3c", "property": "Bader charges", "method": {"name": "r²SCAN, with Bader's analysis of the density", "program": "our DFT code", "known_error": "In our tests on over 100 crystals, our DFT code's and VASP's mean charges of an element differed by 0.01 e in the median, and by about 0.3 e at most, in perchlorates, where our DFT code's match a calculation with all the electrons."}, "notes": ["A Bader charge is not an oxidation state: in a salt it's usually smaller, and in an alloy it also counts how the atoms share the space.", "Our own script averages the atoms' charges, and gives any maximum of the density on a bond between two like atoms of a non-metal or metalloid to those atoms.", "Electrons between the atoms, as in an electride, count as an atom's unless the density has a maximum there."], "structure": {"cell": {"a": 8.118, "c": 9.945}, "sites": [["Li", "6a", 0, 0, 0.25], ["Li", "18e", 0.3792, 0, 0.25], ["Rh", "6b", 0, 0, 0], ["H", "36f", 0.042, 0.1877, 0.3997]], "relaxed_in": "r²SCAN", "starting_structure": "a calculated one from the Alexandria database"}, "values": {"mean_charges_e": {"Li": 0.88, "Rh": -0.26, "H": -0.54}, "mean_basin_volumes_Å3": {"Li": 3.7, "Rh": 18.5, "H": 10.2}}, "ground_state": {"method": "r²SCAN", "program": "our DFT code", "energy_above_hull_meV_per_atom": 36, "magnetic_order": "none"}, "notes_on_the_results": {"notes": ["The remaining notes are on the crystal's structure and ground state.", "The ground state's Fermi level lies about 1.0 eV above a gap of about 2.9 eV, with 2 electrons between them for every 22 atoms."]}, "run_times": {"this_property": ["Our DFT code, r²SCAN single point with Bader charges (22 atoms, 500 k-points): 8 s on 16 vCPUs (Intel Xeon)."]}}